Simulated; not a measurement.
{"what": "The passage of one Sc atom through monolayer h-BN with a four-atom hole (one N and its three neighbours).", "series": ["Metals through monolayer h-BN with a four-atom hole (one N and its three neighbours) (the metal changes)", "Sc through openings in monolayer h-BN (the opening changes)"], "method": "Plane-wave PAW DFT in our DFT code, with a smooth cutoff about 510 eV, Gaussian smearing of 0.01 eV, a dipole correction and a search for lower electronic states at each minimum and top. Structures, and every value that names no other method, are from r²SCAN+rVV10 on Γ alone, at its own lattice constant. The values of HSE06+rVV10, rev-vdW-DF2, RPBE are single points at those structures, and not their own minima or saddles. HSE06's rVV10 has our DFT code's own fitted damping. RPBE has no dispersion. The periodic cell is neutral, with one guest, and the sheet free-standing, with no substrate, metal film or field. Energies are static, with no zero-point or thermal terms, and with collinear spin and no spin–orbit coupling.", "search": "The learned potential PET-MAD-S 1.6 proposed the structures: it dropped the atom on up to ten spots of each face (or of one, where they're alike) and put it at 16 random places in the sheet, all within 3.1 Å of the defect's middle, and relaxed 1 way through, of which 1 had its minima relaxed in DFT. The minima and tops given here were then relaxed in r²SCAN+rVV10, with every atom free and the cell fixed, the tops by a climbing elastic band. The atom was also dropped into the widest channel in r²SCAN+rVV10 itself. The path is the lowest over all those hops, which may be joined through copies by symmetry. Hops that looked far lower than the highest weren't climbed. No path was tried on which the atom stays behind in place of one of the sheet's, so a lower route may exist.", "lab_check": "The barriers are unchecked, as we found no measured one for a metal's passage through a known opening. Against related measurements, mostly on supported sheets or bulk crystals, r²SCAN+rVV10 missed two of our marks. Taking a top under the free atom's energy plus 0.3 eV as passable, it gave 4 of 5 reported outcomes (3 of them inferred with DFT's help), but not the only one that was blocked, Au at bilayer silica. For K on graphene it gave a binding 46% (0.46 eV) stronger, and a height just over 7% lower, than those on graphite, against marks of 25% and 7%. It met our marks on 6 bond lengths in graphene's holes (1.2% off on average; 4 are EXAFS fits of N-doped carbon powders) and on adatoms' sites and magnetism (5 of 6 right, but not Co's site).", "known_errors": "The search can miss a lower path or minimum. A second one, with other random starts and twice the effort, moved 5 of 58 random cases' barriers by over 0.1 eV: one down by 0.4 eV (53%), and four up by 8 to 14%. Another learned potential led DFT to a barrier over 0.1 eV lower in 2 of 27 (by 4 to 5%), and to such a deeper minimum in 1 of 28 (by 7% of its binding). Cells about twice as large moved 10 barriers by 0.05 eV on average (1.5% of their mean, but 45% of the smallest), and their binding energies by up to 7%, though the cases that depend most on the k-mesh weren't among them. In 4 cases VASP, on the same structures, differed by up to 0.02 eV in the barrier (at most 8%) and up to 0.13 eV in the binding energy (29% of that one).", "definitions": "A minimum counts if the guest has pulled none of the sheet's atoms from its place and lies within 3.9 Å of the defect's axis, or else only where no other was found. A landing is the lowest such one that an atom dropped from that side relaxed into, which can lie within the sheet, or at which the proposed paths stopped at over 0.5 Å from the middle on that side, if the way from there has the same top. A barrier is the path's top over that landing, so it leaves out the energy to get away again afterwards. The binding energy is the free atom's and the empty sheet's, less that of the deepest minimum that counts, which needn't lie on the path. A height is over the sheet's middle plane, as that lies about the atom. The solid metal is hcp Sc.", "empty_sheet": {"cell": "B33N35", "unstrained_lattice_constant_A": 2.499, "faces_are_alike": true, "widest_straight_channel_radius_to_the_nuclei_A": 2.3, "buckling_A": 0.0, "cell_moment_muB": {"r²SCAN+rVV10": 0.0, "HSE06+rVV10": 0.0, "rev-vdW-DF2": 0.0, "RPBE": 0.0}, "highest_filled_and_lowest_empty_level_from_the_upper_vacuum_eV": {"r²SCAN+rVV10": [-5.93, -3.62], "HSE06+rVV10": [-6.51, -3.04]}, "about": "This is the lowest form that was found from starts near the plain cut. One whose atoms have hopped to other sites could be lower.", "largest_move_as_the_opening_relaxed_A": 0.48}, "free_atom_moment_muB": {"r²SCAN+rVV10": 1.0, "HSE06+rVV10": 1.0, "rev-vdW-DF2": 1.0, "RPBE": 1.0}, "outcome": "A negative barrier means that those single points put the top's structure under the landing's, so that they show no barrier at that structure. In r²SCAN+rVV10 the opening holds the atom 11.5 eV more tightly than the perfect sheet does, so getting away costs more than passing.", "energies": {"barrier_from_above_eV": {"r²SCAN+rVV10": 0.0, "HSE06+rVV10": -0.01, "rev-vdW-DF2": 0.02, "RPBE": 0.05}, "binding_energy_eV": {"r²SCAN+rVV10": 12.19, "HSE06+rVV10": 11.57, "rev-vdW-DF2": 10.97, "RPBE": 10.03}, "top_over_the_free_atom_eV": {"r²SCAN+rVV10": -12.19, "HSE06+rVV10": -11.58, "rev-vdW-DF2": -10.95, "RPBE": -9.99}, "deepest_minimum_over_the_solid_metal_eV": {"r²SCAN+rVV10": -7.99}, "top_over_the_solid_metal_eV": {"r²SCAN+rVV10": -7.99}, "deepest_minimum_over_an_adatom_on_the_perfect_sheet_eV": {"r²SCAN+rVV10": -11.54, "HSE06+rVV10": -11.29, "rev-vdW-DF2": -10.44, "RPBE": -10.09}, "top_over_an_adatom_on_the_perfect_sheet_eV": {"r²SCAN+rVV10": -11.54, "HSE06+rVV10": -11.3, "rev-vdW-DF2": -10.42, "RPBE": -10.05}}, "agreement": {"barrier_from_above": "The 4 functionals span 0.06 eV, and differ in sign.", "binding_energy": "The 4 functionals span 2.16 eV (18% of r²SCAN+rVV10's value), and agree on the sign.", "top_over_the_free_atom": "The 4 functionals span 2.20 eV (18% of r²SCAN+rVV10's value), and agree on the sign."}, "landing_from_above": {"height_A": 0.01, "nearest_neighbours_A": {"N": [2.04, 2.04, 2.52, 2.53], "B": [2.66, 2.67]}, "guest_hirshfeld_moment_muB": 0.01, "guest_bader_charge_e": 2.02, "largest_move_of_a_sheet_atom_A": 0.49, "cell_moment_muB": {"r²SCAN+rVV10": 3.0, "HSE06+rVV10": 3.0, "rev-vdW-DF2": 3.0, "RPBE": 3.0}, "highest_filled_and_lowest_empty_level_from_the_upper_vacuum_eV": {"r²SCAN+rVV10": [-5.91, -5.49], "HSE06+rVV10": [-6.38, -5.64]}}, "top_of_the_path": {"height_A": -0.0, "nearest_neighbours_A": {"N": [2.04, 2.04, 2.52, 2.53], "B": [2.66, 2.67]}, "guest_hirshfeld_moment_muB": 0.01, "guest_bader_charge_e": 2.02, "largest_move_of_a_sheet_atom_A": 0.49, "cell_moment_muB": {"r²SCAN+rVV10": 3.0, "HSE06+rVV10": 3.0, "rev-vdW-DF2": 3.0, "RPBE": 3.0}, "highest_filled_and_lowest_empty_level_from_the_upper_vacuum_eV": {"r²SCAN+rVV10": [-5.88, -5.53], "HSE06+rVV10": [-6.27, -5.71]}, "energy_of_bending_the_sheet_alone_eV": 1.14}, "path": {"about": "From above to below, in r²SCAN+rVV10. Energies count from the landing from above, and the images' include the smearing's entropy.", "steps": [{"minimum_eV": 0.0, "height_A": 0.01, "nearest_neighbours_A": {"N": [2.04, 2.04, 2.52, 2.53], "B": [2.66, 2.67]}}, {"hop": "climbed", "top_eV": 0.0, "images_height_A": [0.01, 0.01, 0.0, -0.0, -0.01], "images_eV": [0.0, 0.0, -0.01, 0.0, 0.0], "images_cell_moment_muB": [3.0, 3.0, 3.0, 3.0, 3.0]}, {"minimum_eV": 0.0, "height_A": -0.01, "nearest_neighbours_A": {"N": [2.04, 2.04, 2.52, 2.53], "B": [2.66, 2.67]}}], "crosses_this_far_from_the_axis_A": 0.5, "higher_paths_tops_eV": [0.19]}, "structures": {"about": "Cartesian positions in Å, from r²SCAN+rVV10, of the guest and of 24 of the sheet's atoms about its way.", "cell": [[14.996, 0.0, 0.0], [-7.498, 12.987, 0.0], [0.0, 0.0, 14.0]], "empty": ["B -2.51 2.80 0.00", "N -1.40 1.83 0.00", "N -2.48 4.26 0.00", "B 1.17 -3.57 0.00", "N 0.89 -2.13 0.00", "N 2.29 0.29 0.00", "B 0.00 2.41 0.00", "N 1.40 1.83 0.00", "N 0.00 4.07 0.00", "B 2.09 -1.20 0.00", "N 3.52 -2.03 0.00", "B 3.68 0.77 0.00", "B 2.51 2.80 0.00", "N 3.78 2.18 0.00", "N -4.93 0.02 0.00", "B -4.88 -1.41 0.00", "N -3.52 -2.03 0.00", "B -3.68 0.77 0.00", "N -2.29 0.29 0.00", "N -3.78 2.18 0.00", "B -1.17 -3.57 0.00", "N 0.00 -4.37 0.00", "B -2.09 -1.20 0.00", "N -0.89 -2.12 0.00"], "landing_from_above": ["Sc -0.47 0.27 -0.01", "B -2.46 2.86 -0.09", "N -1.21 2.17 -0.07", "N -2.49 4.32 -0.06", "B 1.22 -3.59 -0.06", "N 1.25 -2.18 -0.23", "N 2.51 0.01 -0.25", "B 0.01 2.89 0.06", "N 1.23 2.13 0.20", "N 0.01 4.35 0.09", "B 2.44 -1.41 -0.17", "N 3.73 -2.15 -0.13", "B 3.72 0.74 -0.08", "B 2.47 2.85 0.15", "N 3.75 2.17 0.06", "N -4.99 0.00 -0.10", "B -5.00 -1.45 -0.03", "N -3.76 -2.18 0.04", "B -3.71 0.70 -0.13", "N -2.48 -0.04 -0.13", "N -3.73 2.15 -0.13", "B -1.23 -3.56 0.14", "N 0.00 -4.33 0.07", "B -2.50 -1.45 0.01", "N -1.24 -2.13 0.18"], "top_of_the_path": ["Sc -0.47 0.27 0.02", "B -2.47 2.86 0.06", "N -1.21 2.16 0.05", "N -2.49 4.32 0.05", "B 1.22 -3.59 0.12", "N 1.26 -2.18 0.30", "N 2.52 0.00 0.02", "B 0.01 2.89 -0.01", "N 1.23 2.13 -0.06", "N 0.01 4.34 -0.02", "B 2.44 -1.41 0.11", "N 3.73 -2.15 0.08", "B 3.73 0.74 -0.03", "B 2.47 2.85 -0.07", "N 3.75 2.17 -0.07", "N -4.99 0.00 0.03", "B -5.00 -1.45 -0.01", "N -3.76 -2.18 -0.05", "B -3.71 0.71 0.06", "N -2.48 -0.04 0.06", "N -3.73 2.15 0.07", "B -1.23 -3.56 -0.09", "N -0.01 -4.33 -0.01", "B -2.50 -1.46 -0.03", "N -1.23 -2.12 -0.15"]}, "run_times": ["relaxation with r²SCAN+rVV10 in our DFT code (2 atoms): 4 s on 8 vCPUs (AMD EPYC).", "starting structures, relaxed by the learned potential PET-MAD-S 1.6 (68 atoms): 63 s on 4 vCPUs (AMD EPYC).", "r²SCAN+rVV10 relaxations in our DFT code, with searches for lower electronic states, 22 runs (68 to 69 atoms): 26 to 424 s each on 16 vCPUs (AMD EPYC, Intel Xeon).", "a search for resting places and paths, by the learned potential PET-MAD-S 1.6 (69 atoms): 174 s on 8 vCPUs (AMD EPYC).", "r²SCAN+rVV10 climbing elastic band in our DFT code, with a search for lower electronic states at its top, 3 runs (69 atoms): 460 to 1,376 s each on 16 vCPUs (Intel Xeon).", "single points in our DFT code, with searches for lower electronic states, by r²SCAN+rVV10, rev-vdW-DF2, RPBE, 4 runs (1 to 69 atoms): 54 to 986 s each on 16 vCPUs (AMD EPYC, Intel Xeon).", "HSE06+rVV10 single point in our DFT code, started from r²SCAN+rVV10's, with searches for lower electronic states, 2 runs (69 atoms): 39 to 51 s each on one H100.", "single points in our DFT code, with searches for lower electronic states, by r²SCAN+rVV10 (68 atoms): 171 s on 16 vCPUs (AMD EPYC).", "HSE06+rVV10 single point in our DFT code, started from r²SCAN+rVV10's, with searches for lower electronic states, 2 runs (1 to 68 atoms): 16 to 18 s each on one H200.", "r²SCAN+rVV10 relaxation of the solid metal in our DFT code (2 atoms): 41 s on 8 vCPUs (Intel Xeon)."]}